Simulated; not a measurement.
{"formula": "CaLaAg3", "space_group": "Cmcm", "property": "Bader charges", "method": {"name": "r²SCAN, with Bader's analysis of the density", "program": "our DFT code", "known_error": "In our tests on over 100 crystals, our DFT code's and VASP's mean charges of an element differed by 0.01 e in the median, and by about 0.3 e at most, in perchlorates, where our DFT code's match a calculation with all the electrons."}, "notes": ["Sites are numbered by element in the order of the structure's list, and are given only where an element's atoms differ by 0.05 e or more.", "A Bader charge is not an oxidation state: in a salt it's usually smaller, and in an alloy it also counts how the atoms share the space.", "Our own script averages the atoms' charges, and gives any maximum of the density on a bond between two like atoms of a non-metal or metalloid to those atoms.", "Electrons between the atoms, as in an electride, count as an atom's unless the density has a maximum there."], "values": {"mean_charges_e": {"Ca": 1.33, "La": 1.51, "Ag": -0.94}, "charges_of_unlike_sites_e": {"Ag1": -1.25, "Ag2": -0.75, "Ag3": -0.83}, "mean_basin_volumes_Å3": {"Ca": 16.2, "La": 24.2, "Ag": 29.3}}, "structure": {"cell": {"a": 3.865, "b": 28.192, "c": 4.715}, "sites": [["Ca", "4c", 0, 0.207, 0.25], ["La", "4c", 0, 0.9266, 0.25], ["Ag", "4c", 0, 0.3241, 0.25], ["Ag", "4c", 0, 0.5244, 0.25], ["Ag", "4c", 0, 0.6215, 0.25]], "relaxed_in": "r²SCAN", "starting_structure": "a calculated one from the Alexandria database"}, "ground_state": {"method": "r²SCAN", "program": "our DFT code", "energy_above_hull_meV_per_atom": 20, "magnetic_order": "none"}, "run_times": {"this_property": ["Our DFT code, r²SCAN single point with Bader charges (10 atoms, 495 k-points): 17 s on 16 vCPUs (AMD EPYC)."]}}